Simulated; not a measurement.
{"formula": "K3LuV2O8", "space_group": "P-3m1", "property": "band gap under pressure", "method": {"name": "r²SCAN, from cells of slightly less and more volume with the shape and atoms relaxed, at 0 K", "program": "dft", "known_error": "In our tests of r²SCAN on nine mostly stiff crystals without moments, the gap's dE/d ln V was on average 1.0 eV from the measured one and its dE/dP 7 meV per GPa, though a soft crystal's error per GPa can be many times that."}, "notes": ["The remaining notes are on the crystal's structure and ground state.", "In a chromate or an alkali metal's vanadate, the gap in r²SCAN can be too wide, as four were by 15 to 23% in our tests."], "caution": "Some of these results are doubtful; see the notes after them.", "structure": {"cell": {"a": 5.866, "c": 7.486}, "sites": [["K", "1a", 0, 0, 0], ["K", "2d", "1/3", "2/3", 0.3179], ["Lu", "1b", 0, 0, 0.5], ["V", "2d", "1/3", "2/3", 0.7573], ["O", "2d", "1/3", "2/3", 0.9769], ["O", "6i", 0.1736, 0.8264, 0.6752]], "relaxed_in": "r²SCAN", "starting_structure": "a measured one from the Crystallography Open Database"}, "values": {"gap_slope_with_pressure_meV_per_GPa": 8.0, "gap_slope_with_log_volume_eV": -0.41, "least_direct_gap_slope_with_log_volume_eV": 0.09, "hydrostatic_bulk_modulus_GPa": 50.9}, "ground_state": {"method": "r²SCAN", "program": "dft", "energy_above_hull_meV_per_atom": 0, "band_gap_eV": 3.8, "magnetic_order": "none"}, "notes_on_the_results": {"notes": ["With 2% less and more volume (steps of 0.02 in ln V), and the shape and atoms relaxed, the pressure changes by +1.07 and −0.97 GPa, which is a bulk modulus of 50.9 GPa. Each 1% of volume changes a by 0.27% and c by 0.47%.", "The r²SCAN gap changes by +9 meV when squeezed and by −7 meV when stretched, so dE/d ln V is −0.41 eV and dE/dP is 8.0 meV per GPa.", "The least direct gap changes by −1 meV when squeezed and by +3 meV when stretched, so its dE/d ln V is 0.09 eV and its dE/dP is −1.8 meV per GPa. The two sides differ, so that slope is rough.", "A slope of under 1 eV in the volume is within the method's error, so even its sign is unsure."]}, "run_times": {"this_property": ["r²SCAN relaxation in a fixed cell, 7 runs (14 atoms, 240 k-points): from 7 s (2 steps) to 16 s (5 steps) on 16 vCPUs (AMD EPYC), summing to 70 s.", "r²SCAN single point with band energies, 3 runs (14 atoms, 48 k-points, bands at 35 k-points): 11 to 12 s each on 4 vCPUs (AMD EPYC), summing to 35 s.", "Together these used 21 vCPU-minutes."]}}